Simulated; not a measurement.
{"formula": "C26H24N6O8", "space_group": "P-1", "property": "Bader charges", "method": {"name": "r²SCAN+rVV10, with Bader's analysis of the density", "program": "our DFT code", "known_error": "In our tests on over 100 crystals, our DFT code's and VASP's mean charges of an element differed by 0.01 e in the median, and by about 0.3 e at most, in perchlorates, where our DFT code's match a calculation with all the electrons."}, "notes": ["Sites are numbered by element in the order of the structure's list, and are given only where an element's atoms differ by 0.05 e or more.", "A Bader charge is not an oxidation state: in a salt it's usually smaller, and in an alloy it also counts how the atoms share the space.", "Our own script averages the atoms' charges, and gives any maximum of the density on a bond between two like atoms of a non-metal or metalloid to those atoms.", "The remaining notes are on the crystal's structure and ground state.", "In a crystal of molecules, the gap in r²SCAN+rVV10 was typically 35 to 45% narrower than by G₀W₀ in our tests."], "caution": "The crystal's structure or ground state is in some doubt; see the notes after the results.", "structure": {"cell": {"a": 6.486, "b": 7.034, "c": 13.416, "alpha": 82.06, "beta": 87.32, "gamma": 66}, "sites": [["C", "2i", 0.0469, 0.149, 0.0726], ["C", "2i", 0.2171, 0.532, 0.2503], ["C", "2i", 0.2212, 0.1879, 0.3384], ["C", "2i", 0.2174, 0.0561, 0.4252], ["C", "2i", 0.2402, 0.3767, 0.3436], ["C", "2i", 0.2356, 0.1096, 0.5192], ["C", "2i", 0.2374, 0.8063, 0.8137], ["C", "2i", 0.2645, 0.4287, 0.4372], ["C", "2i", 0.262, 0.2949, 0.5229], ["C", "2i", 0.2778, 0.0715, 0.0341], ["C", "2i", 0.3307, 0.6541, 0.9103], ["C", "2i", 0.3247, 0.1465, 0.9376], ["C", "2i", 0.4548, 0.9251, 0.0962], ["H", "2i", 0.0932, 0.9152, 0.1972], ["H", "2i", 0.1316, 0.6134, 0.0431], ["H", "2i", 0.2046, 0.1483, 0.265], ["H", "2i", 0.2003, 0.9112, 0.4188], ["H", "2i", 0.1905, 0.2594, 0.8879], ["H", "2i", 0.2338, 0.0098, 0.5879], ["H", "2i", 0.228, 0.7237, 0.7519], ["H", "2i", 0.2806, 0.5734, 0.4429], ["H", "2i", 0.3339, 0.8995, 0.7897], ["H", "2i", 0.4171, 0.4926, 0.895], ["H", "2i", 0.4467, 0.6937, 0.9509], ["H", "2i", 0.423, 0.8644, 0.1713], ["O", "2i", 0.1815, 0.4835, 0.168], ["O", "2i", 0.2306, 0.7004, 0.2643], ["O", "2i", 0.2839, 0.237, 0.6966], ["O", "2i", 0.2961, 0.5248, 0.6213], ["N", "2i", 0.0089, 0.9383, 0.8431], ["N", "2i", 0.1255, 0.6832, 0.9694], ["N", "2i", 0.2828, 0.3562, 0.6203]], "relaxed_in": "r²SCAN+rVV10", "starting_structure": "a measured one from the Crystallography Open Database"}, "values": {"mean_charges_e": {"C": 0.29, "H": 0.17, "O": -0.89, "N": -0.75}, "charges_of_unlike_sites_e": {"C1": 1.22, "C2": 1.76, "C3": -0.03, "C4": -0.01, "C5": 0.0, "C6": 0.0, "C7": 0.33, "C8": 0.01, "C9": 0.21, "C10": 0.0, "C11": 0.34, "C12": -0.03, "C13": -0.03, "H1": 0.57, "H2": 0.54, "H3": 0.09, "H4": 0.08, "H5": 0.12, "H6": 0.11, "H7": 0.08, "H8": 0.12, "H9": 0.08, "H10": 0.06, "H11": 0.05, "H12": 0.13, "O1": -1.28, "O2": -1.27, "O3": -0.5, "O4": -0.49, "N1": -1.33, "N2": -1.3, "N3": 0.36}, "mean_basin_volumes_Å3": {"C": 9.0, "H": 5.0, "O": 16.4, "N": 11.1}}, "ground_state": {"method": "r²SCAN+rVV10", "program": "our DFT code", "energy_above_hull_meV_per_atom": 292, "magnetic_order": "none"}, "notes_on_the_results": {"notes": ["The remaining notes are on the crystal's structure and ground state.", "Its volume ends 8% smaller and its cell's a ends 7% shorter than in the measured structure from which it began. The calculation leaves out thermal and zero-point expansion."]}, "run_times": {"this_property": ["Our DFT code, r²SCAN+rVV10 single point with Bader charges (64 atoms, 80 k-points): 35 s on 16 vCPUs (AMD EPYC)."]}}